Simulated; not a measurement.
{"formula": "Bi2Sn3Se6", "space_group": "R-3m", "property": "Mössbauer parameters", "of": {"nucleus": "119Sn"}, "method": {"name": "r²SCAN+rVV10", "program": "dft", "known_error": "In our tests its isomer shifts missed 27 measured ones by 0.12 mm/s on average, and its splittings were typically a quarter off, and too large for tin(II)."}, "notes": ["The parameters are for atoms at rest. Velocities are for the γ ray of 23.87 keV. The splitting has the sign of eQVzz, for the excited level's tabulated quadrupole moment Q of −132 mb (Stone, IAEA, INDC(NDS)-0833, 2021). A site's number counts its element's sites in the structure's order.", "The isomer shift is against CaSnO₃ or SnO₂, from the density at the nucleus by a straight line that is fitted to the measured shifts of 27 sites. How well it ranks similar crystals hasn't been tested.", "Spin–orbit coupling is left out, which can move the gradients at and beside Bi and Sn. In our tests it moved some heavy elements' by next to nothing, and Bi's in Bi₂Se₃ by over half.", "The remaining notes are on the crystal's structure and ground state.", "Without spin–orbit coupling, the gap in r²SCAN+rVV10 of a compound of Pb, Bi or Po can be far wider than the real one, as it is in PbTe and Bi₂Te₃.", "With spin–orbit coupling a gap in r²SCAN+rVV10 is usually too narrow, so it needn't be nearer the real one than the gap without."], "values": {"sites": {"Sn1": {"isomer_shift_mm_per_s": 3.7, "quadrupole_splitting_mm_per_s": 0.01, "Vzz_1e21_V_per_m2": -0.1, "asymmetry": 0, "Vzz_axis": "along c"}, "Sn2": {"isomer_shift_mm_per_s": 3.71, "quadrupole_splitting_mm_per_s": 0.01, "Vzz_1e21_V_per_m2": -0.143, "asymmetry": 0, "Vzz_axis": "along c"}}, "mean_isomer_shift_mm_per_s": 3.71}, "structure": {"cell": {"a": 4.19, "c": 60.455}, "sites": [["Bi", "6c", 0, 0, 0.4522], ["Sn", "3a", 0, 0, 0], ["Sn", "6c", 0, 0, 0.2751], ["Se", "6c", 0, 0, 0.0867], ["Se", "6c", 0, 0, 0.1894], ["Se", "6c", 0, 0, 0.3623]], "relaxed_in": "r²SCAN+rVV10", "starting_structure": "a calculated one, made by putting other elements into a structure from the Materials Project or the Crystallography Open Database and relaxing it with the learned potential PET-OMat"}, "ground_state": {"method": "r²SCAN+rVV10", "program": "dft", "energy_above_hull_meV_per_atom": 22, "magnetic_order": "none"}, "notes_on_the_results": {"notes": ["By Löwdin's projections, Sn1's valence shell holds 1.88 s and 1.75 p electrons, of which the p orbital along the axis of Vzz holds 0.58 electrons, and the two across it 0.58 each on average; Sn2's valence shell holds 1.88 s and 1.74 p electrons, of which the p orbital along the axis of Vzz holds 0.59 electrons, and the two across it 0.58 each on average. These counts move charge from anions to cations, so they compare only between sites with like neighbours, and to about 0.03 electron. In our tests an imbalance of under 0.2 electron followed the gradient poorly. In a few test crystals an s electron was worth about +3.6 mm/s of shift, and a p electron −0.4."]}, "run_times": {"this_property": ["r²SCAN+rVV10 single point with electric field gradients (11 atoms, 169 k-points): 24 s on 4 vCPUs (AMD EPYC).", "r²SCAN+rVV10 single point (11 atoms, 169 k-points): 38 s on 4 vCPUs (AMD EPYC).", "Together these used 4.1 vCPU-minutes."]}}